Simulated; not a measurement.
{"formula": "Cs2CuVS4", "space_group": "Fddd", "property": "band gap under pressure", "method": {"name": "r²SCAN+rVV10, from cells of slightly less and more volume with the shape and atoms relaxed, at 0 K", "program": "dft", "known_error": "In our tests of r²SCAN on nine mostly stiff crystals without moments, the gap's dE/d ln V was on average 1.0 eV from the measured one and its dE/dP 7 meV per GPa, though a soft crystal's error per GPa can be many times that."}, "notes": ["The remaining notes are on the crystal's structure and ground state.", "r²SCAN+rVV10 puts Cu's and Ag's filled d levels too high, so such a compound's gap is typically 0.6 to 1.1 eV too narrow, and can close."], "caution": "Some of these results are doubtful; see the notes after them.", "values": {"gap_slope_with_pressure_meV_per_GPa": 7.2, "gap_slope_with_log_volume_eV": -0.16, "least_direct_gap_slope_with_log_volume_eV": -0.25, "hydrostatic_bulk_modulus_GPa": 21.6}, "structure": {"origin_choice": 2, "cell": {"a": 5.432, "b": 13.901, "c": 24.212}, "sites": [["Cs", "16g", 0.125, 0.125, 0.4472], ["Cu", "8a", 0.125, 0.125, 0.125], ["V", "8b", 0.125, 0.125, 0.625], ["S", "32h", 0.1074, 0.2851, 0.9262]], "relaxed_in": "r²SCAN+rVV10", "starting_structure": "a calculated one, made by putting other elements into a structure from the Materials Project or the Crystallography Open Database and relaxing it with the learned potential PET-OMat"}, "ground_state": {"method": "r²SCAN+rVV10", "program": "dft", "energy_above_hull_meV_per_atom": 0, "band_gap_eV": 1.43, "magnetic_order": "none"}, "notes_on_the_results": {"notes": ["With 2% less and more volume (steps of 0.02 in ln V), and the shape and atoms relaxed, the pressure changes by +0.46 and −0.41 GPa, which is a bulk modulus of 21.6 GPa. Each 1% of volume changes a by 0.12%, b by 0.39% and c by 0.50%.", "The r²SCAN+rVV10 gap changes by +2 meV when squeezed and by −4 meV when stretched, so dE/d ln V is −0.16 eV and dE/dP is 7.2 meV per GPa.", "The least direct gap changes by +5 meV when squeezed and by −5 meV when stretched, so its dE/d ln V is −0.25 eV and its dE/dP is 11.4 meV per GPa.", "A slope of under 1 eV in the volume is within the method's error, so even its sign is unsure."]}, "run_times": {"this_property": ["r²SCAN+rVV10 relaxation in a fixed cell, 6 runs (16 atoms, 80 k-points): from 10 s to 19 s (both of those: 3 steps) on 16 vCPUs, summing to 87 s.", "r²SCAN+rVV10 single point with band energies, 3 runs (16 atoms, 20 k-points): from 4 s (bands at 17 k-points) to 10 s (bands at 24 k-points) on 16 vCPUs, summing to 22 s.", "Together these used 29 vCPU-minutes."]}}